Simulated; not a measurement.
{"formula": "CrVO3", "space_group": "P1", "property": "effective masses", "method": {"name": "r²SCAN+U without spin–orbit coupling or phonons, as the bare bands' conductivity masses, averaged over each edge's carriers at 300 K", "program": "The DFT code and BoltzTraP2 26.3.1"}, "notes": ["A carrier's mass is the harmonic mean over directions.", "The distance to the next band is the least at one k-point, among the states within 0.1 eV of the edge.", "A density-of-states mass is that of one band with both spins which would hold as many carriers.", "The moments are held in their order, which a real crystal may have lost at 300 K. Another order, even of nearly the same energy, can halve or double a heavy mass.", "These masses can depend strongly on the U, and with the same U two codes differed by a quarter in one of our tests. Real carriers in such a crystal may hop as small polarons, which are left out.", "Coordinates of k are in the reciprocal axes of the conventional cell.", "The remaining notes are on the crystal's structure and ground state.", "In our tests on oxides, the gap in r²SCAN with a U missed measured ones by 0.5 eV on average, and was about as often too wide as too narrow.", "r²SCAN+U can choose the wrong magnetic order, or give one to a crystal that really has none."], "caution": "Some of these results are doubtful; see the notes after them.", "structure": {"cell": {"a": 5.008, "b": 5.411, "c": 8.637, "alpha": 74.75, "beta": 89.98, "gamma": 62.7}, "sites": [["Cr", "1a", 0, 0, 0], ["Cr", "1a", 0.0432, 0.9187, 0.3503], ["Cr", "1a", 0.5005, 0.0025, 0.5023], ["Cr", "1a", 0.7907, 0.4171, 0.6002], ["V", "1a", 0.2412, 0.5086, 0.75], ["V", "1a", 0.2994, 0.4049, 0.1015], ["V", "1a", 0.5414, 0.9097, 0.8513], ["V", "1a", 0.7507, 0.5101, 0.253], ["O", "1a", 0.0519, 0.2054, 0.148], ["O", "1a", 0.0526, 0.2071, 0.4557], ["O", "1a", 0.0799, 0.21, 0.7998], ["O", "1a", 0.4517, 0.7113, 0.0506], ["O", "1a", 0.4894, 0.7129, 0.3989], ["O", "1a", 0.4981, 0.7123, 0.7024], ["O", "1a", 0.5482, 0.2104, 0.649], ["O", "1a", 0.5524, 0.2069, 0.952], ["O", "1a", 0.5953, 0.2071, 0.3025], ["O", "1a", 0.9513, 0.7108, 0.5489], ["O", "1a", 1.0004, 0.7037, 0.8997], ["O", "1a", 0.9956, 0.7105, 0.2048]], "relaxed_in": "r²SCAN+U (U = 1 eV on Cr and 1 eV on V)", "starting_structure": "a calculated one from the Materials Project"}, "values": {"electron_mass_mₑ": 4.6, "electron_masses_by_direction_mₑ": {"at 29° from b": 3.4, "at 21° from the normal to the bc plane": 4.6, "at 8° from [01−1]": 7.4}, "electron_density_of_states_mass_mₑ": 2.6, "effective_density_of_conduction_states_at_300_K_per_cm3": 1e+20, "conduction_bottom_at": "zone-boundary point k = (0, 0, 0.5)", "distance_to_the_next_conduction_band_of_its_spin_eV": 0.11, "distance_to_the_conduction_bottom_of_the_other_spin_eV": 0.29, "hole_mass_mₑ": 8.2, "hole_masses_by_direction_mₑ": {"at 16° from a": 4.5, "at 17° from [1−10]": 9.6, "at 12° from the normal to the ab plane": 28}, "hole_density_of_states_mass_mₑ": 6.1, "effective_density_of_valence_states_at_300_K_per_cm3": 3.8e+20, "valence_top_at": "near k = (0.04, 0.17, 0)", "distance_to_the_next_valence_band_of_its_spin_eV": 0.06, "distance_to_the_valence_top_of_the_other_spin_eV": 0.16}, "ground_state": {"method": "r²SCAN+U", "program": "dft", "energy_above_hull_meV_per_atom": 7, "magnetic_order": "ferrimagnetic", "kind_of_order_is_decided_in_this_method": false}, "notes_on_the_results": {"notes": ["The gap of these bands, 1.10 eV, is well under HSE06's, 2.58, but HSE06 can overstate the gaps of such compounds, so either may be the nearer.", "The remaining notes are on the crystal's structure and ground state.", "The magnetic order is undecided, since the lowest states are too close to rank with confidence.", "The gap depends on the order: in r²SCAN+U and on the same k-points, another state, with opposed spins and no net moment, has a gap that is 0.31 eV wider."], "on_the_method": {"known_error": "We have no test on magnets or on bands as narrow as its electrons' and holes', whose masses depend strongly on the functional and the U, and whose real carriers often hop as small polarons."}}, "run_times": {"this_property": ["r²SCAN+U single point with band energies, 5 runs (20 atoms, 224 k-points, spin-polarised): from 71 s (bands at 162 k-points) to 2.5 min (bands at 320 k-points) on 16 vCPUs, summing to 7.7 min.", "BoltzTraP2, band interpolation and Boltzmann transport (20 atoms, 12 bands, 417 irreducible k-points): 7 s on 4 vCPUs (AMD EPYC).", "Together these used 2.1 vCPU-hours."]}}